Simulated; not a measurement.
{"material": "amorphous SiO₂/largely crystalline HfO₂ with an oxide layer of 75% Sr and 25% Y", "family": "dipole layers between amorphous silica and largely crystalline hafnia", "design": {"dopant": "Y", "codopant": "Sr", "share": 75}, "added_cations_1e14_per_cm2": {"Sr": 5.44, "Y": 1.81}, "method": "Learned potentials made this structure. NEP89 quenched the two films, and PET-MAD relaxed them, and then, with every mass set to 25 u, melted the middle of the stack at 5000 K, held it at 3200 K for 4.5 ps, cooled it to 1400 K in 9 ps and then to 100 K, and relaxed it. r²SCAN at 500 eV (PAW, Γ point, dipole correction) then relaxed it for up to 12 steps, towards 0.12 eV/Å. Atoms tagged 0 stayed where the potentials put them, and those tagged 2 moved as one body. The undoped stacks' and crystalline oxides' values were calculated beforehand in the DFT code, with the same PAW files. A threshold shift is the vacuum step of a blank, which is the same stack with a layer of HfO₂, less this stack's.", "check_against_measurements": "This method missed its check: for six elements, differences between mean shifts were 0.32 V off, where 0.25 was allowed and predicting no change gives 0.44. That supports a large change's direction, and not its size. The other quantities are unchecked. Measured with Sr alone, in other stacks: the most negative of five caps of unknown dose (Kirsch et al., Applied Physics Letters, 2008), whose shifts were 0.25 to 0.6 V in size (Sivasubramani et al., VLSI Symposium 2007). Measured with Y alone, in other stacks: −0.14 V for 0.1 nm of its oxide, and −0.22 V for 0.7 nm (Zheng et al., IEEE Transactions on Electron Devices, 2022).", "limits": "There is no silicon channel, gate metal or fixed charge, and the layer was put at the interface by hand. The potentials have no explicit long-range electrostatics. PET-MAD's energies favour large dipoles more than r²SCAN's do, so it probably exaggerates differences between layers. The slab's free faces can set its gap. The melt's height is fixed by an assumed volume for each oxide, which the added thickness mostly repeats.", "note": "This is one small glass. Its step scatters from glass to glass by 0.6 to 1.2 V, depending on the layer, so only the mean of many is a prediction. A state's shares are as the DFT code divides it among the atoms, and another division would give other shares.", "zero_of_the_shifts": "The blank only adds HfO₂ to HfO₂, which should shift nothing, yet its vacuum step lies 0.26 ± 0.05 V from that of the stack with no layer, for an unknown cause. So the zero of these shifts is unsure by about that much, and those from the blank were mostly more negative than the measured ones.", "threshold_shift_of_all_cells_V": {"mean": -1.021, "standard_error": 0.069, "cells": 126, "mean_from_the_stack_with_no_layer": -0.76}, "r2SCAN": {"vacuum_step_hafnia_less_silica_eV": -1.741, "slab_gap_eV": 3.287, "highest_filled_state_shares": {"O": 0.95, "Si": 0.04, "Hf": 0.0, "Sr": 0.01, "Y": 0.0}, "lowest_empty_state_shares": {"O": 0.4, "Si": 0.0, "Hf": 0.6, "Sr": 0.0, "Y": 0.0}, "threshold_shift_V": -0.645, "largest_force_left_eV_per_angstrom": 0.111, "dopants": {"Sr": {"effective_coordination_number": 4.92, "oxygen_bond_angstrom": 2.528, "share_of_its_oxygens_on_Si": 0.54, "share_of_its_oxygens_on_Hf": 0.46}, "Y": {"effective_coordination_number": 5.37, "oxygen_bond_angstrom": 2.257, "share_of_its_oxygens_on_Si": 0.44, "share_of_its_oxygens_on_Hf": 0.44}}, "Si_O_Si_bridges": 42, "oxygens_on_one_Si": 12, "O_O_bonds": 0}, "structure_from_the_learned_potentials": {"cell_angstrom": [10.5, 10.5, 29.0], "elements": "O Si Si Si O O O Si O O O Si Si O Si O Si Si Si O Si O O Si O O O Si Si O O O O O Si O O Si O O Si O O O O Si O O Si O O O O Si O Si O O O Si Si O O Si O O O O O O O O Hf O O Hf O O O O Hf O O Hf Hf O Hf O O O Hf O Hf O O O O O Hf O Hf O O O Hf O O Hf O O Hf Hf O O Hf O O O O Hf Hf O O O O Hf O Hf O O Hf O O O Hf O O O Hf O Hf O O Hf O O Sr O O O Y Sr Sr Sr O O Y Sr Sr O O", "tags": "11100011111001000110111001011001110001011000001100101011000001110010000121212211121221122211111221212111221211112122221122111122221211222222112111111111111111111", "positions_angstrom": [[4.082, 2.682, 12.295], [3.771, 4.051, 11.417], [6.411, 7.386, 9.131], [1.159, 3.825, 5.897], [6.919, 7.622, 5.913], [6.469, 1.469, 6.134], [10.446, 4.472, 9.98], [7.676, 1.582, 12.548], [7.001, 8.971, 13.248], [8.113, 9.613, 10.803], [5.547, 8.609, 9.86], [8.874, 3.632, 6.223], [10.361, 4.846, 8.398], [3.862, 0.339, 13.641], [3.841, 4.795, 5.701], [1.033, 4.197, 7.484], [7.846, 0.888, 6.812], [8.265, 0.504, 9.954], [4.079, 9.258, 9.948], [4.77, 3.497, 5.302], [0.756, 5.164, 11.275], [9.861, 0.865, 9.935], [2.38, 8.798, 12.623], [8.081, 8.376, 6.797], [1.217, 0.791, 8.134], [8.29, 2.934, 13.069], [1.856, 8.238, 7.315], [7.167, 5.781, 15.088], [0.53, 10.423, 9.342], [8.982, 2.022, 6.516], [10.392, 9.069, 8.767], [3.187, 7.914, 10.305], [4.741, 5.167, 11.954], [10.309, 4.897, 12.532], [2.26, 1.358, 7.031], [3.602, 4.779, 7.3], [3.718, 9.927, 8.525], [8.338, 9.323, 12.451], [2.317, 4.683, 5.109], [7.498, 1.628, 10.896], [4.65, 1.761, 13.506], [7.567, 8.204, 8.356], [1.594, 2.268, 5.883], [10.159, 4.002, 5.271], [4.715, 6.122, 5.379], [6.066, 3.047, 6.185], [2.169, 4.39, 11.467], [1.631, 0.975, 12.424], [0.318, 7.854, 7.79], [0.245, 6.421, 8.564], [1.36, 9.642, 10.512], [8.157, 9.908, 6.256], [9.542, 8.348, 12.86], [4.162, 3.597, 8.243], [8.71, 0.39, 12.968], [1.833, 8.212, 11.188], [7.372, 3.883, 5.661], [3.384, 2.216, 7.844], [7.768, 0.681, 8.397], [3.17, 9.232, 7.148], [5.41, 7.195, 6.389], [4.108, 3.778, 9.826], [6.23, 1.417, 13.283], [2.799, 10.434, 12.435], [5.585, 6.609, 7.904], [2.811, 0.039, 6.255], [3.911, 10.31, 11.156], [9.612, 7.793, 6.67], [8.996, 4.578, 7.545], [4.389, 8.449, 6.457], [5.712, 3.369, 7.757], [6.881, 6.476, 10.32], [4.222, 0.089, 23.463], [7.019, 5.964, 13.497], [5.695, 0.09, 22.078], [2.508, 0.211, 19.662], [2.93, 8.847, 23.835], [8.215, 7.088, 21.883], [1.742, 1.703, 15.647], [9.507, 8.813, 20.017], [0.387, 0.88, 16.866], [8.218, 3.589, 21.884], [0.261, 0.214, 18.9], [4.223, 3.59, 23.465], [6.807, 5.342, 22.369], [1.719, 8.852, 20.224], [3.704, 3.392, 19.754], [5.69, 7.091, 22.075], [0.124, 1.839, 23.886], [0.123, 8.841, 23.888], [5.952, 5.419, 18.087], [0.505, 3.714, 17.673], [7.706, 3.55, 19.74], [7.564, 4.06, 17.801], [6.778, 7.152, 18.221], [2.969, 0.091, 21.877], [5.37, 8.838, 23.891], [5.295, 0.744, 17.288], [9.474, 3.589, 23.466], [4.117, 5.84, 18.808], [1.556, 5.344, 22.364], [1.774, 2.081, 20.214], [9.366, 4.923, 19.615], [1.89, 4.993, 20.155], [1.56, 1.842, 22.362], [0.439, 7.093, 22.073], [0.029, 9.425, 16.633], [6.81, 1.84, 22.371], [4.186, 9.194, 19.412], [6.958, 1.565, 20.223], [5.792, 0.094, 19.126], [0.344, 8.558, 18.427], [5.694, 3.591, 22.078], [9.476, 7.165, 18.182], [1.559, 8.842, 22.361], [0.444, 0.091, 22.072], [0.121, 5.341, 23.888], [5.368, 5.341, 23.891], [4.602, 2.436, 14.988], [0.388, 3.678, 19.606], [9.472, 7.09, 23.465], [8.221, 0.084, 21.885], [6.971, 5.493, 20.245], [7.714, 10.458, 18.251], [6.897, 8.973, 20.265], [8.832, 0.244, 19.841], [2.967, 3.592, 21.881], [9.477, 0.088, 23.464], [8.181, 5.342, 23.839], [8.184, 1.842, 23.84], [3.57, 1.645, 16.592], [2.927, 5.346, 23.834], [8.107, 7.022, 15.614], [4.221, 1.393, 19.781], [6.808, 8.84, 22.368], [2.963, 7.1, 21.879], [0.442, 3.592, 22.073], [2.931, 1.843, 23.834], [4.22, 7.092, 23.463], [5.371, 1.84, 23.891], [3.235, 7.43, 19.681], [0.436, 5.912, 15.593], [8.181, 8.84, 23.841], [8.085, 7.301, 19.721], [1.023, 6.813, 11.226], [5.574, 3.679, 19.306], [0.173, 2.336, 13.624], [9.276, 1.343, 15.902], [8.294, 4.592, 15.269], [9.374, 2.256, 19.738], [9.681, 6.462, 13.945], [8.115, 9.411, 15.844], [5.434, 7.445, 12.303], [2.353, 5.309, 16.831], [3.322, 3.208, 17.782], [1.977, 7.373, 18.166], [9.45, 5.264, 17.057], [7.17, 2.54, 15.754], [7.202, 4.519, 11.513], [5.845, 5.458, 16.034], [2.493, 0.291, 17.692]]}, "structure_after_r2SCAN": {"cell_angstrom": [10.5, 10.5, 29.0], "elements": "O Si Si Si O O O Si O O O Si Si O Si O Si Si Si O Si O O Si O O O Si Si O O O O O Si O O Si O O Si O O O O Si O O Si O O O O Si O Si O O O Si Si O O Si O O O O O O O O Hf O O Hf O O O O Hf O O Hf Hf O Hf O O O Hf O Hf O O O O O Hf O Hf O O O Hf O O Hf O O Hf Hf O O Hf O O O O Hf Hf O O O O Hf O Hf O O Hf O O O Hf O O O Hf O Hf O O Hf O O Sr O O O Y Sr Sr Sr O O Y Sr Sr O O", "tags": "11100011111001000110111001011001110001011000001100101011000001110010000121212211121221122211111221212111221211112122221122111122221211222222112111111111111111111", "positions_angstrom": [[4.189, 2.719, 12.135], [3.795, 4.131, 11.388], [6.404, 7.395, 9.116], [1.159, 3.825, 5.897], [6.919, 7.622, 5.913], [6.469, 1.469, 6.134], [10.48, 4.466, 9.97], [7.678, 1.652, 12.504], [7.177, 9.031, 13.248], [8.067, 9.718, 10.767], [5.533, 8.607, 9.844], [8.874, 3.632, 6.223], [10.361, 4.846, 8.398], [3.834, 0.478, 13.638], [3.841, 4.795, 5.701], [1.033, 4.197, 7.484], [7.846, 0.888, 6.812], [8.285, 0.593, 9.931], [4.068, 9.259, 9.95], [4.77, 3.497, 5.302], [0.782, 5.167, 11.254], [9.885, 0.901, 9.915], [2.363, 8.878, 12.651], [8.081, 8.376, 6.797], [1.217, 0.791, 8.134], [8.141, 3.024, 13.122], [1.856, 8.238, 7.315], [7.338, 6.041, 14.9], [0.531, 10.428, 9.333], [8.982, 2.022, 6.516], [10.392, 9.069, 8.767], [3.165, 7.934, 10.337], [4.694, 5.277, 11.983], [10.333, 4.873, 12.498], [2.26, 1.358, 7.031], [3.602, 4.779, 7.3], [3.718, 9.927, 8.525], [8.439, 9.444, 12.375], [2.317, 4.683, 5.109], [7.581, 1.775, 10.845], [4.715, 1.83, 13.381], [7.567, 8.204, 8.356], [1.594, 2.268, 5.883], [10.159, 4.002, 5.271], [4.715, 6.122, 5.379], [6.066, 3.047, 6.185], [2.185, 4.391, 11.453], [1.653, 1.06, 12.328], [0.318, 7.854, 7.79], [0.245, 6.421, 8.564], [1.364, 9.662, 10.502], [8.157, 9.908, 6.256], [9.728, 8.544, 12.631], [4.162, 3.597, 8.243], [8.785, 0.519, 12.893], [1.821, 8.257, 11.228], [7.372, 3.883, 5.661], [3.384, 2.216, 7.844], [7.768, 0.681, 8.397], [3.17, 9.232, 7.148], [5.41, 7.195, 6.389], [4.144, 3.889, 9.803], [6.223, 1.288, 13.108], [2.802, 10.507, 12.425], [5.585, 6.609, 7.904], [2.811, 0.039, 6.255], [3.938, 10.305, 11.173], [9.612, 7.793, 6.67], [8.996, 4.578, 7.545], [4.389, 8.449, 6.457], [5.712, 3.369, 7.757], [6.886, 6.497, 10.306], [4.407, 0.634, 23.229], [7.172, 6.124, 13.311], [5.879, 0.635, 21.844], [2.678, 0.734, 19.45], [3.114, 9.391, 23.602], [8.4, 7.633, 21.65], [1.913, 2.206, 15.447], [9.672, 9.333, 19.788], [0.57, 1.383, 16.672], [8.403, 4.134, 21.651], [0.435, 0.729, 18.694], [4.407, 4.134, 23.232], [6.991, 5.887, 22.136], [1.886, 9.367, 19.994], [3.863, 3.934, 19.501], [5.874, 7.635, 21.842], [0.308, 2.384, 23.652], [0.308, 9.386, 23.655], [6.116, 5.927, 17.89], [0.697, 4.214, 17.469], [7.876, 4.074, 19.521], [7.727, 4.579, 17.606], [6.933, 7.683, 17.973], [3.154, 0.635, 21.644], [5.555, 9.383, 23.657], [5.463, 1.222, 17.092], [9.659, 4.134, 23.232], [4.272, 6.33, 18.604], [1.741, 5.889, 22.13], [1.946, 2.621, 19.982], [9.539, 5.482, 19.366], [2.045, 5.556, 19.949], [1.744, 2.386, 22.129], [0.623, 7.638, 21.839], [0.249, 9.924, 16.426], [6.994, 2.384, 22.137], [4.344, 9.705, 19.201], [7.135, 2.087, 19.99], [5.954, 0.605, 18.921], [0.528, 9.067, 18.213], [5.879, 4.135, 21.845], [9.614, 7.727, 17.891], [1.743, 9.387, 22.128], [0.628, 0.636, 21.839], [0.306, 5.886, 23.655], [5.552, 5.886, 23.658], [4.785, 2.69, 14.756], [0.554, 4.22, 19.39], [9.657, 7.635, 23.232], [8.405, 0.628, 21.652], [7.138, 6.034, 20.006], [7.895, 10.983, 18.012], [7.079, 9.517, 20.031], [8.999, 0.77, 19.608], [3.152, 4.137, 21.648], [9.662, 0.632, 23.231], [8.366, 5.887, 23.606], [8.368, 2.387, 23.607], [3.728, 2.113, 16.403], [3.112, 5.891, 23.601], [8.286, 7.285, 15.394], [4.382, 1.923, 19.538], [6.993, 9.385, 22.135], [3.148, 7.644, 21.646], [0.627, 4.137, 21.84], [3.116, 2.388, 23.601], [4.404, 7.637, 23.23], [5.556, 2.384, 23.658], [3.387, 7.935, 19.445], [0.581, 6.334, 15.339], [8.366, 9.384, 23.608], [8.261, 7.824, 19.464], [1.03, 6.828, 11.3], [5.742, 4.202, 19.117], [0.185, 2.504, 13.454], [9.48, 1.769, 15.674], [8.478, 4.877, 15.117], [9.547, 2.794, 19.513], [9.802, 6.65, 13.68], [8.323, 9.646, 15.746], [5.537, 7.562, 12.264], [2.532, 5.819, 16.508], [3.522, 3.738, 17.52], [2.137, 7.86, 17.932], [9.615, 5.746, 16.841], [7.332, 2.843, 15.658], [7.091, 4.531, 11.47], [5.994, 5.837, 15.838], [2.66, 0.768, 17.484]]}, "run_times": ["melt and quench of 2 cells with the learned potential PET-MAD, 64 runs (161 atoms): 2,506 to 7,075 s each on 4 vCPUs (AMD EPYC, Intel Xeon).", "r²SCAN relaxation, 128 runs (161 atoms): 135 to 1,122 s each on 16 vCPUs (AMD EPYC, Intel Xeon).", "HSE06 single point, 4 runs (161 atoms): 545 to 1,214 s each on 16 vCPUs (AMD EPYC, Intel Xeon)."]}